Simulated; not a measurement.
{"material": "amorphous Ni₆₁Zr₂₇B₁₂", "family": "amorphous metals", "design": {"base": "Ni", "second": "B", "second_percent": 12, "third": "Zr", "third_percent": 27, "fourth": null, "fourth_percent": 0}, "nominal_atomic_percent": {"B": 12.0, "Ni": 61.0, "Zr": 27.0}, "method": "One cell of this glass, which learned potentials quenched from the melt and DFT then relaxed. One cell's values scatter about the glass's. So fast a quench leaves more disorder than a real glass has, and the composition may really crystallise or unmix. VASP then calculated the cells in r²SCAN at one k-point, without spin. A cell counts as relaxed if no force is over 0.15 eV/Å. A learned potential proposes how the ions follow a strain, and directions in which it slides are pinned. That can leave one cell's modulus a fifth too high. The moduli are Voigt's averages, an upper bound. Neighbours are counted within the mean of their solid-angle shells (but within 0.4 Å of the sum of their covalent radii for a pair of B or P with B, Si, P or Ge), and their means are over the atoms. The mean bond length averages each kind of bond's median. The formation energy is from the elements' crystals and molecules, whose runs had their own cutoff and k-meshes, with no correction.", "check_against_measurements": {"summary": "Against measurements on amorphous metals, this method's mean error, and its root-mean-square error in a change, were: density 3% high and 9% (31 cases); Young's modulus 9% low and 17% (58 cases, and 2 with no value). Over amorphous materials of all sorts, they were 1% high and 2% for 50 bond lengths, and 1% high and 13% for 53 coordination numbers. No formation energy or thermal conductivity was compared. Magnetisations were compared almost only for alloys rich in Fe, Co and Ni. The spins start parallel, so a dilute alloy can keep a moment here and really be no ferromagnet, as Co₄₅Y₅₅ did, with 0.12 T.", "properties": {"density": {"bar": "missed, with an error in a change of 9%, against a bar of 5.5% and 80% for predicting no change", "least_change_taken_as_resolved": "10%"}, "Young's modulus": {"bar": "missed, with an error in a change of 17% (20% among films), against a bar of 11% and 81% for predicting no change", "least_change_taken_as_resolved": "22%"}}}, "caution": "Some of these results are doubtful; see the notes after them.", "atoms_in_the_cell": {"B": 12, "Ni": 61, "Zr": 27}, "density_g_per_cm3": 7.858, "mean_coordination": 11.58, "mean_bond_length_angstrom": 2.607, "formation_energy_ev_per_atom": -0.332, "failures": ["It gave no elastic constants. They came out unstable, which this method's noise can cause."], "structure_from_the_learned_potential": {"cubic_cell_side_angstrom": 10.943, "positions_angstrom": {"B": [[0.971, 6.171, 1.675], [6.883, 1.979, 4.464], [0.615, 3.707, 5.788], [2.485, 0.463, 2.014], [4.278, 10.529, 4.923], [8.872, 10.539, 9.786], [7.33, 5.818, 10.025], [8.993, 5.975, 6.566], [4.12, 2.101, 9.942], [9.372, 0.403, 2.005], [10.35, 0.236, 9.189], [2.929, 10.574, 8.519]], "Ni": [[7.322, 1.55, 6.625], [4.434, 7.536, 2.568], [6.183, 7.049, 0.682], [2.734, 5.628, 2.395], [10.742, 3.482, 10.275], [3.15, 1.663, 8.122], [1.405, 5.398, 10.749], [10.279, 7.218, 2.433], [2.27, 3.272, 9.847], [9.323, 4.294, 8.006], [10.159, 1.01, 0.053], [0.127, 0.434, 6.071], [8.53, 4.368, 10.546], [2.152, 9.286, 10.014], [7.875, 8.039, 2.241], [1.916, 2.141, 5.793], [0.909, 4.836, 8.503], [3.627, 10.255, 0.82], [2.852, 10.893, 6.47], [6.838, 10.737, 9.394], [6.456, 0.045, 4.957], [10.423, 9.672, 3.219], [3.127, 5.802, 9.028], [10.42, 9.056, 9.215], [10.259, 5.233, 1.128], [2.445, 1.939, 3.364], [4.488, 3.818, 9.104], [0.376, 0.888, 2.2], [7.849, 10.199, 2.912], [7.47, 6.17, 7.888], [6.863, 4.11, 8.83], [7.967, 0.239, 0.564], [9.81, 2.762, 6.091], [9.296, 7.775, 7.313], [8.538, 3.261, 3.901], [7.407, 1.563, 2.467], [2.393, 6.695, 6.457], [3.464, 8.695, 5.418], [0.689, 7.638, 0.277], [7.145, 6.454, 5.453], [5.333, 4.664, 7.08], [3.697, 4.588, 0.314], [3.545, 2.013, 0.907], [6.169, 3.506, 3.443], [4.884, 8.688, 9.623], [5.812, 1.192, 0.233], [5.731, 1.88, 8.537], [3.934, 3.594, 2.839], [1.492, 9.567, 1.663], [5.164, 5.395, 2.05], [1.023, 10.64, 8.139], [7.127, 8.607, 6.64], [8.535, 6.72, 0.454], [3.001, 8.758, 7.82], [5.418, 6.044, 9.62], [0.175, 2.562, 4.063], [1.357, 7.309, 8.865], [10.942, 5.703, 6.441], [4.357, 0.13, 9.688], [3.63, 9.648, 3.099], [2.077, 4.276, 4.456]], "Zr": [[4.947, 7.163, 7.316], [9.072, 8.061, 4.67], [9.812, 9.253, 0.789], [9.325, 2.902, 1.583], [6.0, 9.522, 0.985], [0.679, 8.599, 6.624], [7.575, 5.655, 2.806], [1.649, 10.683, 4.26], [3.321, 7.305, 0.316], [0.376, 2.275, 8.045], [4.974, 0.988, 2.822], [1.752, 7.559, 3.685], [4.529, 5.548, 4.546], [4.6, 2.159, 5.676], [9.146, 0.782, 4.453], [1.431, 3.478, 1.599], [10.032, 6.306, 9.402], [7.474, 3.978, 6.053], [8.906, 10.484, 7.321], [7.486, 8.289, 9.393], [5.322, 10.385, 7.279], [10.461, 5.077, 3.994], [6.081, 3.596, 0.476], [1.675, 0.772, 10.54], [8.322, 2.025, 9.241], [2.792, 4.244, 7.076], [5.911, 8.618, 4.242]]}}, "structure_relaxed_by_dft": {"cubic_cell_side_angstrom": 10.926, "positions_angstrom": {"B": [[0.884, 6.086, 1.75], [6.946, 2.001, 4.498], [0.674, 3.66, 5.767], [2.542, 0.4, 1.978], [4.305, 10.543, 4.991], [8.902, 10.516, 9.818], [7.271, 5.85, 9.913], [8.968, 6.072, 6.432], [4.087, 2.179, 9.917], [9.403, 0.362, 2.053], [10.368, 0.238, 9.169], [3.03, 10.347, 8.618]], "Ni": [[7.391, 1.599, 6.702], [4.568, 7.531, 2.523], [6.088, 7.055, 0.549], [2.73, 5.598, 2.349], [10.667, 3.426, 10.297], [3.131, 1.633, 8.12], [1.392, 5.381, 10.774], [10.148, 7.125, 2.435], [2.238, 3.228, 9.854], [9.287, 4.237, 8.087], [10.181, 0.889, 0.112], [0.172, 0.468, 6.085], [8.433, 4.359, 10.586], [2.021, 9.075, 9.941], [7.67, 7.978, 2.279], [2.006, 2.155, 5.79], [0.877, 4.805, 8.579], [3.569, 10.105, 0.703], [2.897, 10.851, 6.5], [6.848, 10.798, 9.413], [6.494, 0.106, 5.022], [10.482, 9.646, 3.328], [3.007, 6.052, 8.955], [10.393, 9.076, 9.318], [10.188, 5.185, 1.137], [2.461, 1.95, 3.308], [4.423, 3.882, 9.009], [0.402, 0.881, 2.232], [7.859, 10.169, 2.948], [7.509, 6.21, 7.826], [6.845, 4.137, 8.8], [7.971, 0.204, 0.589], [9.83, 2.806, 6.097], [9.411, 7.759, 7.349], [8.588, 3.249, 3.925], [7.433, 1.533, 2.505], [2.325, 6.651, 6.141], [3.431, 8.721, 5.354], [0.649, 7.579, 0.364], [7.119, 6.421, 5.372], [5.333, 4.695, 6.997], [3.7, 4.587, 0.241], [3.54, 1.988, 0.917], [6.216, 3.524, 3.481], [4.696, 8.736, 9.58], [5.856, 1.208, 0.331], [5.701, 1.951, 8.503], [3.985, 3.567, 2.868], [1.446, 9.588, 1.631], [5.18, 5.368, 2.026], [1.071, 10.544, 8.121], [7.197, 8.536, 6.637], [8.416, 6.7, 0.476], [2.913, 8.62, 7.73], [5.367, 6.068, 9.466], [0.202, 2.559, 4.081], [1.04, 7.311, 8.555], [10.917, 5.658, 6.544], [4.41, 0.239, 9.721], [3.689, 9.689, 3.032], [2.132, 4.272, 4.458]], "Zr": [[4.943, 7.2, 7.226], [8.98, 8.078, 4.61], [9.67, 9.136, 0.887], [9.318, 2.836, 1.593], [5.959, 9.532, 1.01], [0.668, 8.635, 6.362], [7.635, 5.566, 2.776], [1.727, 10.728, 4.266], [3.325, 7.294, 0.369], [0.411, 2.229, 8.019], [4.982, 1.036, 2.87], [1.786, 7.631, 3.487], [4.531, 5.58, 4.503], [4.675, 2.218, 5.77], [9.191, 0.786, 4.491], [1.441, 3.477, 1.595], [9.94, 6.247, 9.491], [7.531, 4.004, 6.072], [8.916, 10.419, 7.344], [7.411, 8.324, 9.34], [5.358, 10.37, 7.323], [10.508, 5.118, 4.073], [6.033, 3.593, 0.465], [1.726, 0.7, 10.484], [8.348, 2.008, 9.293], [2.739, 4.319, 7.102], [5.864, 8.712, 4.256]]}}, "notes_on_the_results": {"known_limit": "This method's moduli of metallic glasses are probably too high for r²SCAN, because DFT's stresses are taken along the ions' moves that a learned potential proposes. "}, "run_times": ["melt and quench on the learned potential PET-MAD-S 1.6 (with VASP's single points, to correct its pressure), 6 runs (100 atoms): 4,391 to 8,797 s each on 4 vCPUs (AMD EPYC, Intel Xeon).", "r²SCAN relaxation in VASP, 6 runs (100 atoms): 1,079 to 2,608 s each on 16 vCPUs (AMD EPYC, Intel Xeon).", "r²SCAN elastic constants in VASP, with no result, 2 runs: 3,102 to 4,437 s each on 16 vCPUs (AMD EPYC).", "r²SCAN elastic constants in VASP, 4 runs (100 atoms): 1,530 to 4,717 s each on 16 vCPUs (AMD EPYC, Intel Xeon)."]}